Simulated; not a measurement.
{"formula": "NiF2", "space_group": "P4_2/mnm", "property": "Bader charges", "method": {"name": "r²SCAN+U (U = 2.4 eV on Ni), with Bader's analysis of the density", "program": "our DFT code", "known_error": "In our tests on over 100 crystals, our DFT code's and VASP's mean charges of an element differed by 0.01 e in the median, and by about 0.3 e at most, in perchlorates, where our DFT code's match a calculation with all the electrons."}, "notes": ["A Bader charge is not an oxidation state: in a salt it's usually smaller, and in an alloy it also counts how the atoms share the space.", "Our own script averages the atoms' charges, and gives any maximum of the density on a bond between two like atoms of a non-metal or metalloid to those atoms.", "The remaining notes are on the crystal's structure and ground state.", "In our tests on five chlorides and bromides, the gap in r²SCAN with a U was up to 1.5 eV too narrow. We have tested no fluoride, whose gap may be several eV too narrow.", "r²SCAN+U can choose the wrong magnetic order, or give one to a crystal that really has none."], "structure": {"cell": {"a": 4.663, "c": 3.073}, "sites": [["Ni", "2a", 0, 0, 0], ["F", "4f", 0.303, 0.303, 0]], "relaxed_in": "r²SCAN+U (U = 2.4 eV on Ni)", "starting_structure": "a calculated one from the Materials Project"}, "values": {"mean_charges_e": {"Ni": 1.51, "F": -0.75}, "mean_basin_volumes_Å3": {"Ni": 8.8, "F": 12.3}}, "ground_state": {"method": "r²SCAN+U", "program": "our DFT code", "energy_above_hull_meV_per_atom": 0, "magnetic_order": "antiferromagnetic"}, "notes_on_the_results": {"notes": ["The remaining notes are on the crystal's structure and ground state.", "The crystal's relaxation began in space group Pnnm with 6 atoms in the primitive cell, and ended within 0.03 Å of the higher symmetry of space group P4_2/mnm."]}, "run_times": {"this_property": ["Our DFT code, r²SCAN+U single point with Bader charges (6 atoms, 540 k-points, spin-polarised): 25 s on 4 vCPUs (AMD EPYC)."]}}